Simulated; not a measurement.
{"film": "amorphous In–Zn oxide (In:Zn = 1:2)", "defect": "two H in an oxygen vacancy", "method": "Plane-wave PAW DFT in VASP 6.6.1, with the potentials In_d, Ga_d_GW, Zn, O and H, at 450 eV, in a periodic amorphous cell of about 72 metal atoms, made self-consistent at the one k-point (¼, ¼, ¼). Each run begins with a rough one in PBEsol, which in a charged cell gives a BRMIX warning, as it starts from neutral atoms. Every run is a single point at a structure that r²SCAN relaxed in our DFT code, in a cell that a learned potential had quenched. A defect's structure is a minimum from a search about one site. It needn't be the lowest there, nor its charge the stable one. The cell has one defect for about 100 O, and a uniform background cancels any charge. Its O are matched to the perfect film's by the least movement, which also names any vacant site, and a distance from the defect is from the nearest of that site and its H. r²SCAN and LAK are meta-GGAs, and HSE06 is a screened hybrid. A shift is a core electron's binding energy, as XPS sees it, less its element's mean in the perfect cell. An initial-state shift has no hole, and is that of the depth of r²SCAN's 1s level, for the metals too. A shift with the hole comes from the cost in total energy of taking an electron from one atom's O 1s, In 3d, Ga 2p or Zn 2p shell and out of the cell, while the valence electrons relax, without spin, and the atoms and the other core electrons are held. That cost less the 1s level's depth is set against its mean over eight O, or two atoms of that metal, drawn at random from the perfect cell, and the difference is added to the initial-state shift. A defect's cell is aligned with the perfect one on the levels of the half of the atoms that lie furthest from the defect. The atoms described are any hydroxyl's O, the nearest metal to any H on metal and, where electrons are trapped, the nearby metal or pair of metals whose spheres gain most s electrons in r²SCAN. Beside an H, those must also match the metals that hold the electrons in our DFT code. If that leaves no O or no metal, the most changed one is added, which is that within 4 Å whose 1s level the defect moves most, up or down. In, Ga and Zn count as bonded to O within 2.65, 2.35 and 2.5 Å, and to H within 2.45, 2.2 and 2.25, and H to O within 1.3.", "film's_making": "The film is modelled by 7 cubic, periodic and stoichiometric cells of 156 atoms, with no surface and no hydrogen of their own. A learned potential cooled each from a melt, at 10 K/ps from 1,900 to 700 K, at no pressure. 1 more of this film's cells was dropped for beginning to crystallise. r²SCAN relaxed the cells to zero pressure, though a cube keeps a shear stress of about 1 GPa, and aged them: it put a vacancy (neutral, and +2) or a proton at each O, or a hydride beside each metal atom, relaxed, undid that and relaxed again, and kept any form that was over 0.04 eV lower with no O–O or metal–metal bond. A wider search can still find lower ones. A sputtered or ALD film isn't made so, and its structure may differ.", "known_errors": "An initial-state shift can have the wrong sign beside a defect: in our first 450 or so defects, r²SCAN's hole added 0.4 to 1.0 eV at a hydroxyl, and took 0.3 to 1.0 eV from a metal with trapped electrons, 0.2 ± 0.1 from a hydride's metal and 0.1 ± 0.2 from an O beside a vacancy. Beside a charged defect that was alone, with no free carriers, the shifts would be roughly 0.2 eV higher for each positive charge and lower for each negative one, which can be 100% of them, and that isn't added. The few drawn atoms leave the zero of the shifts with a hole unsure by about 0.04 eV, or 8% of a shift of 0.5 eV. In five defects' cells, a cutoff of 600 eV or four k-points moved r²SCAN's shifts by at most 0.01 eV, or 2% of their mean size. Between gases, such shifts were within about 5% of those of PySCF with all electrons, though each metal had only two or three gases. No larger cell was tried, and no second code has repeated a film.", "lab_check": "Against hydroxyls' measured O 1s shifts in eight crystalline hydroxides and oxyhydroxides, r²SCAN's were 14% (0.16 eV) off on average, mostly too small, which passes our bar of 25%. LAK's and HSE06's were 12% off. In amorphous InGaZnO₄, ZnGa₂O₄ and ZnAl₂O₄, seven separations of O 1s from a metal's line, less the same in that metal's own oxide, were 92% (0.23 eV) off in r²SCAN, which misses that bar, though the sources themselves scatter by 0.1 to 0.3 eV. The shifts of metal–metal bonds in GaSe and InSe had the right sign and were 33% too small, but are too few for a test. No shift at a vacancy or a hydride was checked.", "series": "XPS shifts: pairs of H in oxygen vacancies in amorphous In–Zn oxide (In:Zn = 1:2)", "cell": {"name": "cell 7, site 140", "atoms_with_no_defect": "In24 Zn48 O84", "side_Å": 12.44, "film's_density_g/cm³": 6.17}, "charge": "+2", "hydrogen_is": "one H on metal and a hydroxyl", "metals_about_the_vacant_site_in_the_perfect_film": "InZn3", "atoms_within_4_Å_of_the_defect_or_described_below,_by_their_numbers_in_this_cell,_xyz_in_Å": "the vacant site: 0.07 -0.12 0.38; H 155: 0.00 0.00 0.00; H 156: 2.74 2.32 -1.17; O 77: 2.50 1.71 -0.42; O 143: 3.18 3.60 -2.17; Zn 58: 1.25 0.34 -1.19; Zn 44: -0.79 1.52 0.92; In 21: -1.64 -1.30 -0.19; Zn 66: 1.73 -0.11 1.84; Zn 54: 4.35 3.83 -0.36; O 132: 0.68 1.42 2.18; In 2: 1.76 3.03 1.06; O 134: 0.54 1.71 -2.42; Zn 50: 1.67 3.00 -3.47; O 120: -0.17 -2.78 0.42; O 112: -2.49 0.79 0.61; O 99: 2.77 -0.75 0.47; O 97: -1.91 -0.22 -2.04; Zn 28: 1.73 -2.38 -0.03; Zn 65: 4.38 1.61 -3.42; O 151: 2.75 4.75 0.42; O 102: 5.01 2.39 0.64; O 96: 1.69 -1.50 -1.82; O 150: 4.96 0.42 -1.85; Zn 52: 2.25 5.29 -1.49; In 16: 4.59 0.29 0.26; O 104: -0.19 3.27 0.30; Zn 39: -0.38 3.26 -1.70; O 136: 2.85 2.12 -4.66; O 124: 1.65 -1.26 3.38; Zn 43: -3.10 1.34 -1.27; Zn 71: -0.76 0.69 -3.47; Zn 64: 3.63 -1.11 -2.18; O 119: 0.31 5.14 -1.64; In 11: 4.59 4.89 -3.20; O 121: 3.66 -0.27 -3.96; O 98: 5.63 4.99 -1.16; O 94: 5.75 3.12 -3.57; O 125: -2.11 -3.07 -1.44", "about_this_form": ["The perfect film here is a lower form of the cell, to which the search for this defect led, though the drawn atoms are the first form's."], "atoms": [{"line": "O 1s of atom 77", "is": "a hydroxyl's O", "neighbours_(and_how_many_O_each_metal_has)": "Zn at 2.01 Å (3 O), In at 2.12 Å (5 O), In at 2.62 Å (7 O); H at 0.993 Å", "from_the_defect_Å": 0.99, "in_the_perfect_film": "Zn at 2.00 Å (4 O), Zn at 2.06 Å (4 O), In at 2.08 Å (5 O), In at 2.24 Å (6 O)", "moved_from_there_Å": 0.82, "initial-state_shift_in_r²SCAN_eV": 0.66, "of_which_the_change_from_the_perfect_film_eV": 0.56, "shift_with_the_hole_eV": {"r²SCAN": 1.33, "LAK": 1.49, "HSE06": 1.36}}, {"line": "Zn 2p of atom 58", "is": "the nearest metal to an H on metal", "neighbours": "O at 1.98, 1.99 and 2.01 Å; H at 1.76 Å; nearest metal Zn at 2.96 Å", "from_the_defect_Å": 1.76, "in_the_perfect_film": "O at 1.92, 2.00, 2.02 and 2.03 Å; nearest metal Zn at 2.80 Å", "moved_from_there_Å": 0.1, "initial-state_shift_in_r²SCAN_eV": 0.76, "of_which_the_change_from_the_perfect_film_eV": 0.46, "shift_with_the_hole_eV": {"r²SCAN": 0.56, "LAK": 0.61, "HSE06": 0.58}}], "other_atoms_within_4_Å": {"columns": "the atom (and its neighbours), its distance from the defect in Å, its initial-state shift in r²SCAN, and the change in that from the perfect film, in eV", "rows": ["O 143 (InZn3) 1.68 0.04 0.00", "Zn 44 (3 O and 1 H, was 4 O) 1.94 1.12 0.88", "In 21 (5 O and 1 H, was 6 O) 2.10 0.71 0.34", "Zn 66 (3 O, was 4 O) 2.21 0.87 0.38", "Zn 54 (4 O) 2.35 0.03 0.18", "O 132 (InZn3, was In2Zn2) 2.45 0.63 0.48", "In 2 (5 O) 2.54 0.37 0.30", "O 134 (Zn4) 2.61 0.26 -0.12", "Zn 50 (4 O) 2.63 0.01 0.01", "O 120 (InZn3) 2.67 0.41 0.33", "O 112 (InZn3) 2.68 0.71 0.43", "O 99 (InZn2, was In2Zn2) 2.77 -0.19 0.27", "O 97 (In2Zn2) 2.80 0.16 0.03", "Zn 28 (4 O) 2.83 0.21 -0.17", "Zn 65 (4 O) 2.88 0.21 -0.07", "O 151 (In2Zn2) 2.90 0.27 0.04", "O 102 (InZn3) 2.90 -0.07 0.05", "O 96 (InZn3) 2.90 0.52 -0.19", "O 150 (InZn3) 3.00 -0.05 -0.13", "Zn 52 (5 O) 3.03 0.01 -0.02", "In 16 (7 O, was 6 O) 3.10 -0.06 0.20", "O 104 (In2Zn2) 3.29 0.67 0.38", "Zn 39 (4 O) 3.30 0.17 0.14", "O 136 (InZn3) 3.50 -0.22 -0.04", "O 124 (In2Zn2) 3.58 0.71 -0.13", "Zn 43 (4 O) 3.61 0.52 -0.03", "Zn 71 (4 O) 3.62 -0.04 -0.07", "Zn 64 (4 O) 3.69 0.07 -0.06", "O 119 (In2Zn2) 3.74 0.11 0.14", "In 11 (6 O) 3.76 0.03 -0.02", "O 121 (In2Zn2) 3.92 -0.62 -0.04", "O 98 (InZn3) 3.93 0.00 0.11", "O 94 (In3Zn) 3.93 -0.03 -0.01", "O 125 (In3Zn) 4.00 -0.18 0.06"]}, "initial-state_shifts_in_r²SCAN_of_the_cell's_82_O_other_than_a_hydroxyl's": {"mean_change_from_the_perfect_film_of_the_19_within_4_Å_eV": 0.09, "greatest_eV": {"here": 0.71, "at_the_same_sites_in_the_perfect_film": 0.84}, "number_over_+0.8_eV": {"here": 0, "at_the_same_sites_in_the_perfect_film": 1}}, "rough_addition_to_the_shifts_beside_the_defect_if_it_were_alone,_with_no_background_or_free_carriers,_as_a_point_charge_in_the_film's_calculated_static_permittivity_eV": 0.39, "mean_seconds_for_one_hole_on_16_vCPUs,_with_the_last_two_starting_from_r²SCAN's_orbitals": {"the start in PBEsol": 313, "r²SCAN": 427, "LAK": 426, "HSE06": 2814}, "run_times": ["r²SCAN ground state, with core levels and field gradients, in VASP, 2 runs (156 to 157 atoms): 507 to 635 s each on 16 vCPUs (AMD EPYC).", "single points with a core hole in r²SCAN, then LAK, then HSE06, in VASP, 2 runs (157 atoms): 3,982 to 3,984 s each on 16 vCPUs (AMD EPYC).", "LAK ground state, with core levels and field gradients, in VASP (157 atoms): 496 s on 16 vCPUs (Intel Xeon).", "HSE06 ground state, with core levels and field gradients, in VASP (157 atoms): 2,641 s on 16 vCPUs (AMD EPYC)."]}